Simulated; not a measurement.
{"formula": "Ag3TiF7", "space_group": "R3m", "property": "lattice thermal conductivity", "of": {"temperature_K": 600}, "method": {"name": "the phonons' Boltzmann equation with three-phonon, four-phonon and isotope scattering, and wave-like tunnelling between branches, on forces from r²SCAN", "program": "The DFT code, phono3py 4.13 and FourPhonon 1.3, with our own scripts for the force constants", "known_error": "In our tests near 300 K, some in PBEsol, crystals that were too anharmonic for this method or had imaginary modes came out at 0.3 to 4 times the measured value."}, "notes": ["The crystal is taken as perfectly ordered, and any mixing of its elements on one kind of site, as in a solid solution, would usually lower the conductivity, and greatly if their masses differ widely.", "An element's sites are numbered in the order in which the structure lists them.", "Wavevectors q are in the reciprocal axes of the conventional cell.", "The remaining notes are on the crystal's structure and ground state.", "r²SCAN puts Cu's and Ag's filled d levels too high, so such a compound's gap is typically 1 to 2 eV too narrow, and can close."], "caution": "Some of these results are doubtful; see the notes after them.", "values": {"conductivity_W_per_m_K": null}, "structure": {"cell": {"a": 7.198, "c": 9.718}, "sites": [["Ag", "9b", 0.1387, 0.8613, 0], ["Ti", "3a", 0, 0, 0.6222], ["F", "3a", 0, 0, 0.4251], ["F", "9b", 0.1188, 0.8812, 0.7574], ["F", "9b", 0.1834, 0.8166, 0.2424]], "relaxed_in": "r²SCAN", "starting_structure": "a calculated one from the Alexandria database"}, "ground_state": {"method": "r²SCAN", "program": "dft", "energy_above_hull_meV_per_atom": 31, "magnetic_order": "none"}, "notes_on_the_results": {"notes": ["The conductivity isn't settled, since at 600 K the calculated widths of its phonons are on average 23.9% of their frequencies, counting none as over 100%, and we trust this perturbation theory only up to 8%. Without four-phonon scattering, whose calculated rates are unsure once they are so high, the mean width would be 14.0%. The fitted force constants give no imaginary phonon.", "The solution itself came to 0.79 W/(m K), as a mean over directions. That and the figures below may be far off, and count as no values. In our tests, crystals that were too anharmonic mostly came out at 0.4 to 0.9 times their measured conductivities, but CuI at 4 times. The force constants were fitted to the forces in 128 randomly displaced supercells, with Born charges found by perturbation theory with r²SCAN.", "By direction, the solution came to 0.74 W/(m K) in the plane of a and b, and 0.90 along c.", "The heat capacity is 3.02 MJ/(m³ K). In displacements as large as classical thermal motion's, the cubic forces are 29% of the harmonic ones. The strongest bonds set that figure, which says little of a loosely held atom. Over all the modes, most of which carry little heat, the phonons' widths are on average 23.9% of their frequencies, and would be 14.0% without four-phonon scattering. Four-phonon collisions make 33% of the scattering of those that carry the heat.", "Half of the heat is carried by phonons below 48 cm⁻¹, and nine tenths below 389, in a spectrum that reaches 576 and whose widest gap runs from 405 to 453. Half is carried by free paths of over 0.91 nm, in modes that hold 1.8% of the heat capacity. Half is carried by phonons that are faster than 1.7 km/s, and half by those that live longer than 0.61 ps. These medians follow whichever modes still carry the heat, so more scattering can raise them.", "By frequency, in steps of 50 cm⁻¹ from zero, the shares of the heat are 52, 15, 10, 3, 0, 4, 4, 2, 0 and 5%, with 5% above 500. By branch, counted from the lowest at each wavevector, the first 6 carry 16, 22, 21, 2, 2 and 1%, and the other 27 together 36%.", "These are the 8 modes with the largest shares of the heat on this mesh of 735 wavevectors, each with its number of equivalent wavevectors, its frequency, speed and lifetime, and their joint share: branch 3 at q = (1/7, 0, 0), ×6, 30 cm⁻¹, 3.8 km/s, 2.0 ps, 5.1%; branch 2 at q = (1/7, 0, 0), ×6, 14 cm⁻¹, 2.0 km/s, 6.1 ps, 4.4%; branch 3 at q = (1/7, 0, 1/5), ×6, 42 cm⁻¹, 3.7 km/s, 1.7 ps, 3.3%; branch 3 at q = (0, 1/7, 1/5), ×6, 40 cm⁻¹, 3.7 km/s, 1.6 ps, 3.2%; branch 3 at q = (0, 0, 1/5), ×2, 30 cm⁻¹, 4.3 km/s, 2.5 ps, 2.7%; branch 1 at q = (1/7, 0, 0), ×6, 13 cm⁻¹, 1.8 km/s, 4.4 ps, 2.5%; branch 2 at q = (0, 1/7, 1/5), ×6, 20 cm⁻¹, 1.8 km/s, 3.8 ps, 1.9%; branch 2 at q = (1/7, 0, 1/5), ×6, 19 cm⁻¹, 2.0 km/s, 2.5 ps, 1.5%. The modes nearest Γ also stand for the longer waves that the mesh misses, so their shares, and those of the lowest frequencies, depend on the mesh. The four-phonon rates are sampled at random, so the lifetime and share of a mode that is scattered mostly that way can be far off.", "It would be 16% higher without four-phonon scattering, the same with one isotope of each element, and the same by relaxation times. Tunnelling between modes gives 70% of it, or 0.55 W/(m K), which is left out of the shares of the heat above. Our own correction for the longest sound waves, which phono3py's mesh samples poorly, gives 4% of the conductivity. In grains of 100 nm, whose walls scatter every phonon, it is 0.79 W/(m K), or 100% as much. That includes 0.55 W/(m K) of tunnelling, which was calculated again with the walls' scattering added to the modes' widths. Of the heat in those grains, tunnelling aside, half is carried below 49 cm⁻¹ and nine tenths below 400, and the lowest three branches carry 58%. With tunnelling, the conductivity within such a grain is 0.74 W/(m K) along a, 0.74 along b and 0.89 along c. Tunnelling isn't calculated again for the mean values without four-phonon scattering and with one isotope of each element, but is held at 0.55 W/(m K).", "By the fitted force constants, the lowest optical mode at Γ is 68 cm⁻¹, moving the atoms mostly perpendicular to c, with 64% of its kinetic energy on Ag and 32% on F (15% on F3 and 13% on F1); and the lowest mode of the waves that double the cell, at q = (1/2, 0, 1/2), is 39 cm⁻¹, moving the atoms mostly perpendicular to c, with 55% of its kinetic energy on Ag and 36% on F (20% on F2 and 15% on F3). Under 40 cm⁻¹ the fit can be off by tens of cm⁻¹, and can hide a weak instability. A mode can be low because its atoms are heavy, so these shares needn't show which atom is held most loosely.", "At 600 K its phonons are strongly damped. Heat then also shifts their frequencies, which is left out, and can change the value by a third or more.", "A separate calculation of its harmonic spectrum, by frozen waves, found no imaginary mode at its own wavevectors."]}, "run_times": {"this_property": ["Drawing of randomly displaced supercells: 2 s on 4 vCPUs (Intel Xeon).", "r²SCAN single point, 114 runs: from 8 s (44 atoms, 12 k-points) to 38 s (55 atoms, 12 k-points) on 16 vCPUs (AMD EPYC), summing to 26 min.", "r²SCAN single point, 18 runs (33 atoms): from 18 s (16 k-points) to 40 s (18 k-points) on 4 vCPUs (AMD EPYC), summing to 7.9 min.", "r²SCAN DFPT permittivity and Born charges with their ground state (11 atoms, 108 k-points, further k-points of its own for the field's response): 17 s on 16 vCPUs (AMD EPYC).", "phono3py and FourPhonon, phonon Boltzmann transport with three-phonon scattering and randomly sampled four-phonon processes, after a fit of force constants to given forces (11 atoms, 735 three-phonon q-points): 4.5 min on 16 vCPUs (AMD EPYC).", "Together these used 8.7 vCPU-hours."]}}